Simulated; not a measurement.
{"property": "capture of carriers at a defect's level", "host": "wurtzite ZnO", "formula": "ZnO", "space_group": "P6_3mc", "defect": "Si on a site of Zn next to a vacancy of Zn", "symbol": "Si_Zn–v_Zn", "level": "(+1/0)", "series": ["Capture at the levels of Si_Zn–v_Zn in wurtzite ZnO", "Capture at the (+1/0) level of Si_Zn in wurtzite ZnO, alone and with a neighbouring defect", "Capture at the (+1/0) level of v_Zn in wurtzite ZnO, alone and with a neighbouring defect"], "method": "Every value is calculated by DFT, and not measured, in our plane-wave PAW DFT code. Each is under its method's name: the screened hybrid HSE06; DD-r²SCAN, which is r²SCAN with a share of 1/ε∞ = 0.229 of unscreened exact exchange; the middle-range hybrid HISS; or plain r²SCAN, whose gap is too narrow. The cell has 140 sites, on r²SCAN's lattice, with one mean-value k-point and smooth cutoffs centred on 510 eV (HSE06 and HISS) and 540 eV (DD-r²SCAN and r²SCAN). Each charge's start came from a search of many sites, shapes and spins in r²SCAN and HSE06, on an earlier build. HSE06 relaxed those starts. To find two states that a downhill path joins, one charge's structure is then given the other charge and relaxed. Each method relaxed both states at those spins, and followed each along the line through the minima, with closed shells kept unpolarised. Lower electronic states were searched for at both minima's structures, and not at the other points. The points take a looser SCF tolerance than the default, which moved a test's energy by under 0.2 meV. Where the carrier leaves its orbital on the defect, the difference of the two curves is extended as a straight line. Levels have Kumagai and Oba's correction (Phys. Rev. B 89, 195205), and count from that method's own band edges. The ions beyond the cell are added, as a second vibration that a point charge displaces, to the relaxation energies, Huang–Rhys factors, light, barriers and cross-sections. Cross-sections follow Alkauskas, Yan and Van de Walle (Phys. Rev. B 90, 075202), on each method's anharmonic curves. All take HSE06's electron–phonon coupling with the bands within 26 meV of the edge, uncorrected for the cell's charge, and a point charge's Sommerfeld factor at HSE06's harmonic mean mass. That analysis is by our own code. There is no spin–orbit coupling, dispersion term, vibrational entropy or narrowing of the gap by vibrations.", "lab_check": {"result": "This kind missed most of the marks that were set before it was compared with measurements. Only its levels passed. The figures are HSE06's, mostly for Si, Ge and GaN, and no gate oxide or silicon nitride was checked.", "levels": "Passed in HSE06 and DD-r²SCAN, and missed in the other two. 55 of 57 were found, and missed by 0.13 eV on average (10% of the gap), and by up to 0.67. DD-r²SCAN's missed by 0.13, HISS's by 0.18 and r²SCAN's by 0.28. Differences within a host missed by 0.14 eV, which is 90% of their mean size, though those over 0.2 eV had the right sign in 93% of pairs. The only three in oxides (Ga₂O₃ and ZnO) were all about 0.4 eV too shallow (34 to 71% of their depth). HSE06's gaps of GaN and AlN are 8% too narrow, and the other hybrids' 5 to 16% too wide. Oxides' gaps may be further off.", "relaxation_energies": "Missed. 20 were too large by 0.17 eV on average (53% of the measured mean), as an offset and not a factor, and the other hybrids' were larger still. In GaN about 0.07 eV of that comes from how the measured ones are defined. Changes within a host were good to 28%, and those over 0.1 eV had the right sign in 96% of pairs. Ten phonon energies were 37% too low, largely as they leave out the ions beyond the cell.", "light": "Missed. All 16 energies were too low, by 0.45 eV on average (17%; DD-r²SCAN's missed by 12% and HISS's by 11%) and by up to 1.3 in ZnO, though changes over 0.2 eV within a host all had the right sign. Ten widths in GaN were within 11% on average, but their order was unreliable.", "cross_sections": "Missed badly. 30 of 44 got a value. The 16 that release under three times their relaxation energy were off by a median factor of 10, and by up to 10⁵. The other 14 were off by a median factor of about 6,000, and by up to 10¹⁰ or more, nearly all too low, as were all 7 at attractive centres.", "barriers": "Missed. The cross-sections' own had a value for only 11, which missed by 0.02 eV on average, or as much as their size. Of the 16 classical barriers on the curves, 8 were under 0.1 eV, and the rest were 0.12 to 2.3 eV. So a high barrier or a small cross-section here doesn't show that the real capture is slow."}, "known_error": "A random sample, of 69 levels of 25 defects, was repeated in HSE06 in a cell about twice as large, at one k-point. In gaps over 2 eV the levels moved by 0.3% of the gap on average, the relaxation energies by 1.5% of their mean and the barriers by 5% of theirs. In narrower gaps those were 1.3%, 7% and 27%, the last mostly in a few cases. Cross-sections typically moved under twofold, but at worst by over 10⁵ (in Ge). By the later, fuller set of those repeats, about one in nine distances between the minima, and one in seven Huang–Rhys factors, moved by 10% or more. Searching 26 crossings in all coordinates changed their barriers by about 20% of their mean, and lowered 5 by over 0.1 eV. In a small cell, VASP's HSE06 repeated 172 sums of the two relaxation energies to 0.3% of their mean in the wider gaps, and to 0.5% in the narrower. In one more it ended in another electronic state, and was 55% higher. A barrier that rests on an extended curve is rough. Searching 61 defects again, with three times the random moves, found a lower state at 7 of their 183 stable charges (4%).", "definitions": "Q is the mass-weighted distance along the straight line from the higher charge's minimum (x = 0) to the lower's (x = 1). A charge's relaxation energy is its energy at the other's structure above its own minimum. Its phonon energy is from the cell's curvature along Q about that minimum, and its Huang–Rhys factor counts the phonons in its relaxation. A barrier on the curves is the least classical energy at which the two states meet, with the carrier at its band's edge. Tunnelling or a crossing off the line can make a real activation energy far lower, and a repulsive centre's field adds to it. Marcus's is (released − λ)²/4λ, for the mean relaxation energy λ, where the two are within twofold. A capture is inverted if it releases more than the final charge's relaxation energy. Light's energies are vertical ones, between the level and that band's edge. They're given where they lie in the gap and both charges keep the carrier on the defect, and don't show that it glows. A width is at half height, for a Gaussian. It takes one vibration along the line for all those in the cell, and so is narrower than they would give wherever soft and stiff ones both take part. A cross-section is for direct capture by many phonons alone, into one final structure, and is the coefficient over √(3kT/m), with the density-of-states mass. It leaves out capture through excited or hydrogen-like states, other vibrations, Auger capture and light, so a real one can be far larger. The carrier is taken to be in its band, though many oxides trap holes by themselves. A host's atom between the sites, with an empty site beside it, has sometimes just swung aside by about 1 Å, with its bonds whole. A small v is a vacancy.", "notes_with_values_in_HSE06_unless_they_name_another_method": ["Some of these results are doubtful; see the notes after them."], "band_gap_eV": {"HSE06": 2.54, "DD-r²SCAN": 3.35, "HISS": 3.46, "r²SCAN": 1.26}, "level_above_valence_band_eV": {"HSE06": 0.54, "DD-r²SCAN": 1.05, "HISS": 1.06, "r²SCAN": -0.01}, "distance_between_the_minima_u½Å": {"HSE06": 2.53, "DD-r²SCAN": 2.65, "HISS": 2.71, "r²SCAN": 0.88}, "longest_move_of_an_atom_Å": {"HSE06": 0.16, "DD-r²SCAN": 0.17, "HISS": 0.18, "r²SCAN": 0.06}, "part_of_each_relaxation_energy_from_ions_beyond_the_cell_eV": 0.21, "states": [{"charge": 1, "net_spin_μB": 1, "structure_in_HSE06": "One Si lies on a 4-fold site of Zn, with 4 O at 1.62 to 1.67 Å. A 4-fold site of Zn is empty, 3.29 Å from the Si.", "relaxation_energy_eV": {"HSE06": 0.6, "DD-r²SCAN": 0.79, "HISS": 0.93, "r²SCAN": 0.27}, "phonon_energy_meV": {"HSE06": 25, "DD-r²SCAN": 26, "HISS": 28, "r²SCAN": 25}, "Huang_Rhys_factor": {"HSE06": 19.0, "DD-r²SCAN": 25.0, "HISS": 29.0, "r²SCAN": 5.3}}, {"charge": 0, "net_spin_μB": 0, "structure_in_HSE06": "One Si lies on a 4-fold site of Zn, with 4 O at 1.61 to 1.67 Å. A 4-fold site of Zn is empty, 3.29 Å from the Si.", "relaxation_energy_eV": {"HSE06": 0.89, "DD-r²SCAN": 0.99, "HISS": 1.09, "r²SCAN": 0.29}, "phonon_energy_meV": {"HSE06": 31, "DD-r²SCAN": 32, "HISS": 34, "r²SCAN": 30}, "Huang_Rhys_factor": {"HSE06": 25.0, "DD-r²SCAN": 27.0, "HISS": 29.0, "r²SCAN": 5.7}}], "electron_capture": {"reaction": "Si_Zn–v_Zn(+1) + e⁻ → Si_Zn–v_Zn(0)", "centre": "attractive", "energy_released_eV": {"HSE06": 2.01, "DD-r²SCAN": 2.3, "HISS": 2.4, "r²SCAN": 1.27}, "Marcus's_barrier_eV": {"HSE06": 0.53, "DD-r²SCAN": 0.56, "HISS": 0.48, "r²SCAN": 0.88}, "emitted_light_eV": {"HSE06": 1.12, "DD-r²SCAN": 1.31, "HISS": 1.31, "r²SCAN": 0.98}, "its_width_at_0_K_eV": {"HSE06": 0.45, "DD-r²SCAN": 0.46, "HISS": 0.48, "r²SCAN": 0.31}, "absorbed_light_that_frees_the_carrier_eV": {"DD-r²SCAN": 3.09, "HISS": 3.33}, "doubts_on_the_cross_section": "An attractive centre often captures much faster through its hydrogen-like states.", "direct_multiphonon_cross_section_at_300_K_cm²": {"HSE06": 1.4e-18, "DD-r²SCAN": 1.4e-19, "HISS": 2.5e-19, "r²SCAN": 5.1e-21}, "its_range_among_the_hybrids_in_decades": 1.0, "in_HSE06": {"coupling_eV_per_u½Å": 0.0067, "coupling_taken_at": "Si_Zn–v_Zn(0)", "Sommerfeld_factor_at_300_K": 8.9, "coefficient_at_300_K_cm³_per_s": 3.2e-11, "cross_section_cm²": {"150 K": 1.7e-19, "450 K": 6.2e-18}, "its_activation_energy_near_300_K_eV": 0.1}}, "hole_capture": {"reaction": "Si_Zn–v_Zn(0) + h⁺ → Si_Zn–v_Zn(+1)", "centre": "neutral", "energy_released_eV": {"HSE06": 0.54, "DD-r²SCAN": 1.05, "HISS": 1.06, "r²SCAN": -0.01}, "barrier_rests_on_an_extended_curve_in": "DD-r²SCAN and HISS", "barrier_on_the_curves_eV": {"HSE06": 0.0, "DD-r²SCAN": 0.03, "HISS": 0.01, "r²SCAN": 0.08}, "Marcus's_barrier_eV": {"HSE06": 0.01, "DD-r²SCAN": 0.01, "HISS": 0.0, "r²SCAN": 0.08}, "emitted_light_eV": {"DD-r²SCAN": 0.26, "HISS": 0.13}, "absorbed_light_that_frees_the_carrier_eV": {"HSE06": 1.42, "DD-r²SCAN": 2.04, "HISS": 2.15, "r²SCAN": 0.28}, "doubts_on_the_cross_section": "A value over 2.5e-14 cm² passes what s-wave scattering allows at 300 K, so it only shows that the capture is very fast.", "direct_multiphonon_cross_section_at_300_K_cm²": {"HSE06": 7.7e-14, "DD-r²SCAN": 3.5e-14, "HISS": 6.3e-14, "r²SCAN": 5e-16}, "its_range_among_the_hybrids_in_decades": 0.3, "in_HSE06": {"coupling_eV_per_u½Å": 0.055, "coupling_taken_at": "Si_Zn–v_Zn(+1)", "Sommerfeld_factor_at_300_K": 1.0, "coefficient_at_300_K_cm³_per_s": 6.9e-07, "cross_section_cm²": {"150 K": 1.2e-13, "450 K": 5.5e-14}, "its_activation_energy_near_300_K_eV": -0.02}}, "agreement_between_methods": {"the_level_lies": {"in the gap's lower half": "HSE06, DD-r²SCAN and HISS", "outside the gap": "r²SCAN"}, "the_lower_barrier_on_the_curves_is": {"the hole's": "HSE06, DD-r²SCAN, HISS and r²SCAN"}, "the_electron's_capture_is": {"inverted": "HSE06, DD-r²SCAN, HISS and r²SCAN"}, "the_hole's_capture_is": {"not inverted": "HSE06 and r²SCAN", "inverted": "DD-r²SCAN and HISS"}, "range_of_λ_among_the_hybrids_as_percent_of_its_mean": 30}, "atoms_in_HSE06": {"orbital_that_takes_the_carrier": "By Löwdin's projections at x = 0.5 and one k-point, which can make like atoms differ, it has 70% on O7 (mostly p), and 4% on the half of the atoms that is furthest from the defect.", "bonds_and_near_distances_that_change_most_Å_from_+1_to_0": ["O7–Zn1 2.013 → 1.885", "O5–O6 3.431 → 3.558", "O7–Zn2 2.001 → 1.877", "Zn3–O7 2.005 → 1.883", "O7–O1 3.911 → 3.830", "O1–O6 3.550 → 3.631", "Zn3–O10 1.965 → 2.026", "Zn2–O9 1.957 → 2.012", "Zn1–O8 1.959 → 2.012"], "shortest_distances_between_a_vacancy's_neighbours_Å": ["O–O 3.43 → 3.56 (3.21 in the perfect crystal)", "O–O 3.51 → 3.51 (3.24 in the perfect crystal)", "O–O 3.54 → 3.58 (3.24 in the perfect crystal)", "O–O 3.55 → 3.58 (3.21 in the perfect crystal)", "O–O 3.55 → 3.63 (3.21 in the perfect crystal)", "O–O 3.91 → 3.83 (3.24 in the perfect crystal)"], "columns": "atom | place at x = 0, in Å from the defect's middle | move to x = 1, in Å | moments at x = 0 and 1, in μB | Bader charges likewise", "nearest_atoms": ["Si1 | -1.64 0.02 -0.01 | 0.00 0.00 0.00 | 0.00 0.00 | 3.28 3.28", "O1 | -0.41 0.88 -0.59 | 0.00 0.00 0.00 | 0.00 0.00 | -1.52 -1.52", "O2 | -1.63 -1.56 -0.53 | 0.00 0.00 0.00 | 0.00 0.00 | -1.52 -1.53", "O3 | -1.63 0.00 1.66 | -0.01 0.00 0.00 | 0.00 0.00 | -1.52 -1.52", "O4 | -3.05 0.76 -0.51 | 0.00 0.00 0.00 | 0.00 0.00 | -1.52 -1.52", "O5 | 1.68 -1.97 -0.68 | -0.02 -0.07 -0.01 | 0.01 0.00 | -1.27 -1.28", "O6 | 1.67 -0.01 2.14 | -0.03 -0.02 0.12 | 0.01 0.00 | -1.28 -1.29", "O7 | 3.50 1.04 -0.71 | -0.08 -0.03 0.04 | 0.83 0.00 | -0.77 -1.28", "Zn1 | 3.24 0.90 -2.70 | 0.01 0.01 0.15 | 0.02 0.00 | 1.32 1.30", "Zn2 | 3.24 2.87 0.07 | 0.02 -0.12 -0.05 | 0.02 0.00 | 1.32 1.30", "Zn3 | 4.96 -0.09 0.06 | -0.12 0.08 -0.05 | 0.02 0.00 | 1.32 1.31", "O8 | 3.26 2.79 -3.23 | 0.00 0.01 -0.02 | 0.01 0.00 | -1.30 -1.30", "O9 | 4.87 3.71 -0.60 | 0.02 0.04 0.01 | 0.03 0.00 | -1.29 -1.31", "O10 | 6.50 0.92 -0.62 | 0.03 0.00 0.01 | 0.03 0.00 | -1.29 -1.31"]}, "curves_in_HSE06": {"columns": "x | Q in u½Å | the cell's energy in eV above its own minimum, of Si_Zn–v_Zn(+1) | of Si_Zn–v_Zn(0). Brackets mark a point that the curve leaves out, as one charge's electrons are changing their state there or before it, and a dash one that wasn't obtained.", "points": ["-2.39 | -6.03 | 2.585 | (5.962)", "-1.72 | -4.36 | 1.388 | 4.219", "-1.11 | -2.82 | 0.594 | 2.724", "-0.55 | -1.38 | 0.144 | 1.541", "0.00 | 0.00 | 0.000 | 0.680", "0.25 | 0.63 | 0.029 | 0.392", "0.50 | 1.26 | 0.114 | 0.178", "0.75 | 1.90 | 0.242 | 0.046", "1.00 | 2.53 | 0.394 | 0.000", "1.44 | 3.64 | (0.693) | 0.152", "1.87 | 4.72 | – | 0.616", "2.29 | 5.79 | – | 1.417", "2.71 | 6.86 | – | 2.620"]}, "host_crystal": {"primitive_cell_Å": ["3.2354 0.0000 0.0000", "-1.6177 2.8020 0.0000", "0.0000 0.0000 5.2115"], "supercell_matrix": [[2, 4, -1], [1, -3, -1], [-4, -3, -1]], "nearest_image_Å": 12.4, "means_over_directions_in_r²SCAN": {"optical_permittivity": 4.36, "static_permittivity": 9.08, "mean_longitudinal_optical_phonon_meV": 70}, "masses_of_one_band_and_valley_in_HSE06": {"electron": {"density_of_states": 0.25, "harmonic_mean": 0.25}, "hole": {"density_of_states": 1.7, "harmonic_mean": 0.7}}}, "notes_on_the_results": {"notes_with_values_in_HSE06_unless_they_name_another_method": ["In r²SCAN the level lies outside the gap, so one of the two charges would give up its carrier to a band."]}, "run_times": ["HSE06 relaxation and search for lower electronic states in our DFT code, 3 runs (139 atoms): 22 to 25 s each on one H100.", "HSE06 in our DFT code: both charges' relaxations, the points of both curves, and the searches for lower electronic states (139 atoms): 177 s on one H100.", "HSE06 relaxation of the perfect supercell, and band edges in the primitive cell, in our DFT code (140 atoms): 13 s on one H200.", "HSE06 electron–phonon couplings with the band edges in our DFT code (139 atoms): 110 s on one H100.", "DD-r²SCAN in our DFT code: both charges' relaxations, the points of both curves, and the searches for lower electronic states (139 atoms): 206 s on one H100.", "DD-r²SCAN relaxation of the perfect supercell, and band edges in the primitive cell, in our DFT code (140 atoms): 17 s on one H200.", "HISS in our DFT code: both charges' relaxations, the points of both curves, and the searches for lower electronic states (139 atoms): 205 s on one H100.", "HISS relaxation of the perfect supercell, and band edges in the primitive cell, in our DFT code (140 atoms): 26 s on one H200.", "r²SCAN in our DFT code: both charges' relaxations, the points of both curves, and the searches for lower electronic states (139 atoms): 786 s on 32 vCPUs (Intel Xeon 6975P-C).", "r²SCAN relaxation of the perfect supercell, and band edges in the primitive cell, in our DFT code (140 atoms): 12 s on 32 vCPUs (AMD EPYC)."]}